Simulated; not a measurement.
{"formula": "UFe6Ga6", "space_group": "Immm", "property": "magnetic ground state among collinear orders", "method": {"name": "r²SCAN", "program": "dft", "known_error": "On compounds of Ce, Yb and the actinides in our tests, it told rightly whether a magnet has a net moment or is an antiferromagnet in 29 of 41, and gave moments to 30 of 43 that have no magnetic order."}, "notes": ["The moments are spins alone, and a site's is that within a sphere whose radius is about 0.4 of its atom's shortest bond.", "A label such as Fe1 counts that element's sites, in the structure's order.", "The values with spin–orbit coupling rest on a further run, with no atom moved and the spins started along c. All the others leave it out.", "Moments that are too large can reverse the polarisation's sign, as they do in iron.", "r²SCAN puts the magnetic metals Cr, Fe and Co too low in energy beside many of their compounds, so one that has been made can seem unstable, most of all where that element is among its competing phases.", "A partly filled 5f shell has several states in r²SCAN, and a calculation can end in one that is up to 0.1 eV per atom above the lowest, with another gap and another ranking of the magnetic orders. In our tests, r²SCAN's volumes for metals with moments on uranium ran from 4% too small to 7% too large.", "The moments on uranium are the spins alone, without the orbital moment, which opposes the spin and is usually as large or larger. The real moments on uranium, and their order, may be quite different, and in many such metals they vanish.", "The fillings of the 5f orbitals in these states weren't compared, so some of the difference between them may not be a coupling of the spins.", "In our tests r²SCAN made most magnetic metals' net moments too large, a few by over half. A weak moment can be several times too large, and even a large one may not be real.", "DFT can miss strong correlation in the 5f bands of uranium, so the real states at the Fermi level may be quite different."], "caution": "Some of these results are doubtful; see the notes after them.", "values": {"magnetic_order": "ferrimagnetic", "kind_of_order_is_decided_in_this_method": true, "net_moment_μB_per_formula_unit": 11.51, "magnetisation_T": 0.72, "site_moments_μB": {"U": -2.31, "Fe1": 2.64, "Fe2": 2.53, "Ga1": -0.04, "Ga2": -0.06, "Ga3": -0.07}, "spin_polarisation_at_fermi_level_percent": -13, "with_spin_orbit": {"sizes_of_spin_moments_μB": {"U": 2.09, "Fe": {"from": 2.55, "to": 2.65}}, "net_spin_moment_μB_per_formula_unit": 11.94}, "without_it_on_the_same_k_points": {"sizes_of_spin_moments_μB": {"U": 2.29, "Fe": {"from": 2.54, "to": 2.65}}, "net_spin_moment_μB_per_formula_unit": 11.71}, "list_of_orders": [{"order": "the ground state's order (spins opposed in none of the Fe2–Fe2 pairs at 2.49 Å, none of the Fe1–Fe2 pairs at 2.52 Å and all of the Fe1–U pairs at 3.18 Å)", "energy_meV_per_magnetic_atom": -53}, {"order": "spins opposed in none of the Fe2–Fe2 pairs at 2.49 Å, none of the Fe1–Fe2 pairs at 2.52 Å and half of the Fe1–U pairs at 3.18 Å", "energy_meV_per_magnetic_atom": -2.1}, {"order": "parallel spins (1.6 μB on U)", "energy_meV_per_magnetic_atom": 0}, {"order": "spins opposed in all of the Fe2–Fe2 pairs at 2.49 Å, half of the Fe1–Fe2 pairs at 2.52 Å and none of the Fe1–U pairs at 3.18 Å", "energy_meV_per_magnetic_atom": 197}]}, "measured": ["The measured magnetic order of its Fe atoms is ferromagnetic, down to 5 K, by magnetisation and ac susceptibility, on a polycrystal (Gonçalves et al., Intermetallics, 2006).", "The measured net moment is 12.3 μB per formula unit, at 5 K, by magnetisation, on a single crystal (Gonçalves et al., Intermetallics, 2006).", "A real order can be non-collinear, or repeat over a longer distance than any of the few arrangements that are calculated.", "A measured moment includes the orbital part, which a calculation without spin–orbit coupling leaves out.", "Measured: net moment 0.946 μB/atom (at 5 K, by magnetisation, on a single crystal).", "Measured: saturation moment per atom 0.9462 μB (5 K, magnetization along the easy a axis)."], "structure": {"cell": {"a": 4.982, "b": 8.57, "c": 8.726}, "sites": [["U", "2a", 0, 0, 0], ["Fe", "4h", 0, 0.2686, 0.5], ["Fe", "8k", 0.25, 0.25, 0.25], ["Ga", "4g", 0, 0.3405, 0], ["Ga", "4i", 0, 0, 0.3505], ["Ga", "4j", 0.5, 0, 0.1995]], "relaxed_in": "r²SCAN", "starting_structure": "a calculated one from the Materials Project"}, "ground_state": {"method": "r²SCAN", "program": "dft", "energy_above_hull_meV_per_atom": 23}, "notes_on_the_results": {"notes": ["By their coarse meshes of k-points, the list's energies can be several meV off.", "The polarisation is averaged over about 0.1 eV, and is negative since it favours the minority spin.", "Spins are parallel out to 2.52 Å, and opposed in all of the Fe1–U pairs at 3.18 Å and in all of the Fe2–U pairs at 3.30 Å.", "This is the lowest state found from 38 collinear starts. The list's distances and energies, per U or Fe atom, are from rougher runs with fewer k-points, on one structure close to the final one. With the two compared states relaxed and with the full k-points, this state lies 39 meV per U or Fe atom below parallel spins. The list leaves out further states, from +214 up."]}}